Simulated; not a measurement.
{"fragment": "AlHBr2", "formula": "AlHBr2", "face": "Al₃Ti(110)", "about": "Part of a network of reactions for the thermal atomic layer deposition of Al3Ti on itself. The slab was cut from the crystal at rev-vdW-DF2's lattice (a = 3.833, c = 8.610 Å), and is 8.1 Å thick, with its lowest 57% of atoms held and Al outermost. In rev-vdW-DF2 it had the lowest surface energy of 23 endings of 9 low-index faces that aren't polar, each in its smallest cell, at chemical potentials midway between those of the film's equilibria with its two neighbouring solids. In rev-vdW-DF2's tests of this slab with Cl, CO and an adatom, a finer k-mesh than the energies' moved an energy of adsorption by up to 0.03 eV (1.9%), a wider cell (where the site was the same) by 0.007 eV (0.5%), and more held layers by 0.07 eV (4.5%), where the percentages are of those energies' mean size.", "method": "Plane-wave PAW DFT. rev-vdW-DF2 made the structures and vibrations, from starts that learned potentials proposed, and r²SCAN+rVV10, optB88-vdW and RPBE are single points on those structures. optB88-vdW is close kin to rev-vdW-DF2, so their agreement shows little, and RPBE has no dispersion, so it binds large fragments too weakly. A star marks what is adsorbed. Each fragment is alone in its cell on a clean face, where a film that grows is crowded and rough. Energies are electronic, with no zero-point energy unless they say so. The slab is Al66Ti18, with its lowest 48 atoms held, in a cell of 1.40 nm² by 25 Å, with a dipole correction. Its k-mesh is 2×2 shifted for structures and 3×3 shifted for energies, which are extrapolated from a Gaussian smearing of 0.2 eV. Each energy had a search for lower electronic states. rev-vdW-DF2's also tested for a magnet, and the other methods have spin only where it found one. Free molecules and solids were relaxed in rev-vdW-DF2 too, in cells and meshes of their own, and each method has one cutoff for them and the slab. Atoms count as bonded within 1.22 times the sum of their covalent radii plus 0.1 Å, and hollows of different stacking aren't told apart. Wavenumbers are with the slab held still, so by the reduced mass the stretch of a bond to one of its atoms is too low, by up to about half where that atom is much the lighter.", "search": "The learned potential PET-MAD relaxed 112 starts, which were made by docking it at random sites. It then tried 64 changes to the lowest. Another learned potential relaxed 144 more starts. DFT relaxed 2 of the proposed structures.", "known_errors": ["Against 9 binding energies of H, O and small molecules on Ru, Rh and Ir, derived from measurements, the mean absolute error was 0.33 eV (29% of the mean size) in rev-vdW-DF2, 0.49 (43%) in r²SCAN+rVV10, 0.33 (29%) in optB88-vdW and 0.29 (25%) in RPBE. In rev-vdW-DF2, all of them were too strong. RPBE's error is mostly that of NH₃ and two alkanes, which it binds too weakly or not at all. In rev-vdW-DF2, 7 differences between them of over 0.2 eV (0.61 on average) were 25% off, and 100% had the right sign. So rev-vdW-DF2 missed our pass mark (0.2 eV and 25%, with differences under 50% off and 85% right in sign). Trends between faces are barely tested. No measured case had a halogen, a precursor or a large ligand, or was on Mo or a compound.", "In all 26 whole reactions that were checked against tabulated enthalpies (of metal halides, carbonyls and RuO₄), all four methods put the way from the gaseous precursor to the film too far uphill, by a mean 1.6 to 1.9 eV a molecule (47% to 57% of the mean size). Their spread doesn't show this error, and how it's shared among the steps is unknown.", "A random 75 early fragments were searched again, about three times as hard and from another seed. In rev-vdW-DF2 that found a state over 0.1 eV lower (3% of a mean formation energy) in 6 of them, by at most 0.8 eV. The larger ones among them had had about 50 to 65 starts on PET-MAD, where later ones have 112."], "first_starts_that_became_something_else_on_PET-MAD": {"AlBr2* + H*": 12, "AlHBr* + Br*": 6}, "adsorption_energy_eV": {"reaction": "AlHBr2(g) → AlHBr2*", "rev-vdW-DF2": -2.12, "r²SCAN+rVV10": -2.28, "optB88-vdW": -2.07, "RPBE": -1.39, "range": "0.89 eV, 45% of their mean size (0.21 eV without RPBE)", "signs": "agree"}, "formation_energy_eV": {"reaction": "Al(solid) + 2 HBr(g) → AlHBr2* + 0.5 H2(g)", "rev-vdW-DF2": -3.76, "r²SCAN+rVV10": -3.95, "optB88-vdW": -3.94, "RPBE": -3.02, "range": "0.93 eV, 25% of their mean size (0.19 eV without RPBE)", "signs": "agree"}, "desorption": {"about": "Whole, by detailed balance with an ideal gas, assuming that every collision sticks with no barrier, on 15 sites a nm². It may react sooner. The adsorbate's atoms vibrate harmonically on a rigid slab, with imaginary modes and those under 50 cm⁻¹ raised to that, which understates the entropy of what is loosely bound.", "°C": [200, 300, 400], "rev-vdW-DF2_zero_point_change_on_adsorbing_eV": 0.02, "free_energy_of_adsorption_at_10_Pa_eV": {"rev-vdW-DF2": [-0.79, -0.52, -0.26], "r²SCAN+rVV10": [-0.95, -0.69, -0.43], "optB88-vdW": [-0.74, -0.47, -0.21], "RPBE": [-0.06, 0.21, 0.47]}, "log10_rate_constant_per_s": {"rev-vdW-DF2": [-4.6, -0.9, 1.7], "r²SCAN+rVV10": [-6.4, -2.3, 0.5], "optB88-vdW": [-4.1, -0.4, 2.1], "RPBE": [3.2, 5.6, 7.2], "range": [9.6, 7.9, 6.7], "range_without_RPBE": [2.3, 1.9, 1.6]}}, "in_rev-vdW-DF2": {"bonded": "Al to 4 Al and 1 Ti; Br to 1 Al (×2); H to 1 Al", "bonds_to_the_slab_Å": {"Al1–Al(s)": [2.63, 2.85, 2.91, 3.15], "Al1–Ti(s)": [2.66], "Br2–Al(s)": [2.74], "Br3–Al(s)": [2.72], "H4–Al(s)": [1.75]}, "own_bonds_Å": {"Al1–Br2": 2.44, "Al1–Br3": 2.44, "Al1–H4": 1.8}, "bader_charge_e": -1.26, "bader_charges_e": {"Al1": 1.17, "Br2": -0.79, "Br3": -0.79, "H4": -0.85}, "work_function_eV": {"clean": 4.3, "with_it": 4.6}, "d_band_centre_of_the_bonded_atoms_when_clean_eV": 1.23, "largest_move_of_a_slab_atom_Å": 0.12, "wavenumbers_cm-1": "35 43 54 79 93 124 206 304 334 598 1086 1284", "poses_and_their_eV_above_it_on_the_structures_mesh": [["Al to 4 Al and 1 Ti; Br to 1 Al (×2); H to 1 Al", 0.0], ["Al to 4 Al and 1 Ti; Br to 1 Al (×2)", 0.19]], "structure_Å": "Al1 0.00 0.00 1.33; Br2 1.72 1.11 2.66; Br3 -1.03 -1.73 2.71; H4 -1.14 1.34 1.71; Ti(s) 0.25 -0.21 -1.31; Al(s) -1.15 -2.36 0.07; Al(s) 1.64 1.94 0.05; Al(s) 1.61 -2.32 -0.05; Al(s) -1.18 1.99 0.09"}, "run_times": ["a search for a fragment's poses with the learned potential PET-MAD (88 atoms): 415 s on 16 vCPUs (AMD EPYC).", "relaxations with a learned potential, and not DFT (88 atoms): 21 s on one shared H100.", "rev-vdW-DF2 relaxation of a slab, 3 runs (84 to 88 atoms): 22 to 124 s each on 16 vCPUs (AMD EPYC, Intel Xeon).", "rev-vdW-DF2 single point on a slab, with a search for lower electronic states, 3 runs (84 to 88 atoms): 16 to 228 s each on 16 vCPUs (AMD EPYC).", "r²SCAN+rVV10 single point on a slab, with a search for lower electronic states, 2 runs (84 to 88 atoms): 86 to 87 s each on 16 vCPUs (AMD EPYC).", "optB88-vdW single point on a slab, with a search for lower electronic states, 2 runs (84 to 88 atoms): 23 to 26 s each on 16 vCPUs (AMD EPYC).", "RPBE single point on a slab, with a search for lower electronic states, 2 runs (84 to 88 atoms): 21 to 27 s each on 16 vCPUs (AMD EPYC).", "rev-vdW-DF2 force constants of an adsorbate by finite differences in the DFT code (88 atoms): 261 s on 16 vCPUs (AMD EPYC)."]}